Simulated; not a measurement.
{"formula": "BaMn8O16", "space_group": "P2/c", "property": "magnetic ground state among collinear orders", "method": {"name": "r²SCAN+U (U = 1.7 eV on Mn)", "program": "dft", "known_error": "On oxides and halides with a U in our tests, it told rightly whether a magnet has a net moment or is an antiferromagnet in 158 of 184, missed measured ordered moments by 0.3 μB on average, and gave an order to 10 of 11 that really have none. Its competing phases and elements may have used any of our builds. Put on one zero, their energies agreed within 0.13 meV per atom in nine of ten, but about one magnetic run in fifty ended in another state."}, "notes": ["The moments are spins alone, and a site's is that within a sphere whose radius is about 0.4 of its atom's shortest bond.", "A label such as Mn1 counts that element's sites, in the structure's order.", "In our tests on oxides, the gap in r²SCAN with a U missed measured ones by 0.5 eV on average, and was about as often too wide as too narrow."], "caution": "Some of these results are doubtful; see the notes after them.", "structure": {"cell": {"a": 9.627, "b": 5.764, "c": 13.902, "beta": 133.38}, "sites": [["Ba", "2e", 0, 0.132, 0.25], ["Mn", "4g", 0.1813, 0.1282, 0.5856], ["Mn", "4g", 0.1805, 0.3717, 0.0833], ["Mn", "4g", 0.4769, 0.3827, 0.8944], ["Mn", "4g", 0.4836, 0.1206, 0.4007], ["O", "4g", 0.054, 0.1214, 0.9553], ["O", "4g", 0.0567, 0.3744, 0.4568], ["O", "4g", 0.2744, 0.1209, 0.2066], ["O", "4g", 0.2777, 0.3786, 0.6997], ["O", "4g", 0.3534, 0.1121, 0.911], ["O", "4g", 0.3556, 0.3685, 0.4007], ["O", "4g", 0.3869, 0.1297, 0.596], ["O", "4g", 0.383, 0.3582, 0.0974]], "relaxed_in": "r²SCAN+U (U = 1.7 eV on Mn)", "starting_structure": "a calculated one from the Materials Project"}, "values": {"magnetic_order": "antiferromagnetic", "kind_of_order_is_decided_in_this_method": true, "net_moment_μB_per_formula_unit": 0.0, "site_moments_μB": {"Mn1": [2.67, -2.67], "Mn2": [2.6, -2.6], "Mn3": [3.22, -3.22], "Mn4": [2.63, -2.63], "O1": [0.04, -0.04], "O2": [0.07, -0.07], "O3": [0.03, -0.03], "O5": [0.05, -0.05]}, "list_of_orders": [{"order": "parallel spins", "energy_meV_per_magnetic_atom": 0}, {"order": "spins opposed in all of the Mn4–Mn4 pairs at 2.90 Å, none of the Mn1–Mn2 pairs at 2.91 Å, none at 2.94 Å, none of the Mn1–Mn3 pairs at 3.39 Å, none of the Mn2–Mn4 pairs at 3.41 Å, none of the Mn1–Mn4 pairs at 3.43 Å and none of the Mn1–Mn3 pairs at 3.49 Å", "energy_meV_per_magnetic_atom": 4.3}, {"order": "spins opposed in none of the Mn4–Mn4 pairs at 2.90 Å, none of the Mn1–Mn2 pairs at 2.91 Å, all at 2.94 Å, none of the Mn1–Mn3 pairs at 3.39 Å, none of the Mn2–Mn4 pairs at 3.41 Å, none of the Mn1–Mn4 pairs at 3.43 Å and none of the Mn1–Mn3 pairs at 3.49 Å", "energy_meV_per_magnetic_atom": 6.4}, {"order": "the ground state's order (spins opposed in none of the Mn4–Mn4 pairs at 2.90 Å, none of the Mn1–Mn2 pairs at 2.91 Å, none at 2.94 Å, none of the Mn1–Mn3 pairs at 3.39 Å, all of the Mn2–Mn4 pairs at 3.41 Å, half of the Mn1–Mn4 pairs at 3.43 Å and all of the Mn1–Mn3 pairs at 3.49 Å)", "energy_meV_per_magnetic_atom": 35}]}, "ground_state": {"method": "r²SCAN+U", "program": "dft", "energy_above_hull_meV_per_atom": 0}, "notes_on_the_results": {"notes": ["By their coarse meshes of k-points, the list's energies can be several meV off.", "Spins are parallel out to 3.01 Å, and opposed in all of the Mn2–Mn3 pairs at 3.40 Å and in all of the Mn2–Mn4 pairs at 3.41 Å. The spins form (1 0 −1) layers 1.7 to 3.1 Å apart, two up and two down.", "This is the lowest state found from 49 collinear starts. The list's distances and energies, per Mn, are from rougher runs with fewer k-points, on the structure relaxed from parallel spins. With the two compared states relaxed and with the full k-points, this state lies 3.2 meV per Mn below parallel spins. The list leaves out further states, from +8.6 up. In the list, the state at +35 is a metal.", "This order ends lower than in the list, after a relaxation that strains the crystal by up to 2.3% and shifts atoms by up to 0.12 Å.", "The electrons with a U may settle in several states, and this is the lowest that a search found in this cell."]}}